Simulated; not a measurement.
{"formula": "Na4ScRh3O8", "space_group": "R-3m", "property": "effective masses", "method": {"name": "r²SCAN without spin–orbit coupling or phonons, as the bare bands' conductivity masses, averaged over each edge's carriers at 300 K", "program": "The DFT code and BoltzTraP2 26.3.1"}, "notes": ["A carrier's mass is the harmonic mean over directions.", "The distance to the next band is the least at one k-point, among the states within 0.1 eV of the edge.", "The calculated cell is nearly 4 copies of a smaller one. That folds the bands, so the next band can be the same one, brought from another wavevector.", "The remaining notes are on the crystal's structure and ground state.", "In our tests on compounds of Rh, Ir, Pd, Pt or Au with oxygen or a halogen, the gap in r²SCAN was typically 30 to 50% narrower than HSE06's, which may itself be too wide."], "caution": "Some of these results are doubtful; see the notes after them.", "structure": {"cell": {"a": 6.176, "c": 15.848}, "sites": [["Na", "3a", 0, 0, 0], ["Na", "9e", 0.5, 0, 0], ["Sc", "3b", 0, 0, 0.5], ["Rh", "9d", 0.5, 0, 0.5], ["O", "6c", 0, 0, 0.2321], ["O", "18h", 0.1648, 0.8352, 0.0967]], "relaxed_in": "r²SCAN", "starting_structure": "a calculated one from the Alexandria database"}, "values": {"electron_mass_mₑ": 1.0, "electron_masses_by_direction_mₑ": {"in the ab plane": 0.94, "along c": 1.2}, "electron_density_of_states_mass_mₑ": 2.1, "effective_density_of_conduction_states_at_300_K_per_cm3": 7.4e+19, "distance_to_the_next_conduction_band_eV": 0.09, "hole_mass_mₑ": 5.9, "hole_masses_by_direction_mₑ": {"in the ab plane": 7.4, "along c": 4.2}, "hole_density_of_states_mass_mₑ": 13, "effective_density_of_valence_states_at_300_K_per_cm3": 1.2e+21, "distance_to_the_next_valence_band_eV": 0.19}, "ground_state": {"method": "r²SCAN", "program": "dft", "energy_above_hull_meV_per_atom": 10, "magnetic_order": "none"}, "notes_on_the_results": {"notes": ["The gap of these bands, 1.64 eV, is well under HSE06's with spin–orbit coupling, 3.16, but HSE06 can overstate the gaps of such compounds, so either may be the nearer."], "on_the_method": {"known_error": "We have no test on bands as narrow as its holes', whose masses depend strongly on the functional, and whose real carriers often hop as small polarons."}}, "run_times": {"this_property": ["r²SCAN single point with band energies (16 atoms, 4×4×4 k-mesh, bands at 44 k-points): 13 s on 4 vCPUs (Intel Xeon).", "r²SCAN single point with band energies, 4 runs (16 atoms, 4×4×4 k-mesh): from 5 s (bands at 145 k-points) to 9 s (bands at 320 k-points) on 16 vCPUs (AMD EPYC), summing to 26 s.", "BoltzTraP2, band interpolation and Boltzmann transport (16 atoms, 6 bands, 398 irreducible k-points): 6 s on 4 vCPUs (Intel Xeon).", "Together these used 8.2 vCPU-minutes."]}}